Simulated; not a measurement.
{"film": "amorphous Sn–Zn oxide (Sn:Zn = 1:1)", "defect": "one added H", "series": "Added H atoms in amorphous Sn–Zn oxide (Sn:Zn = 1:1), from site to site", "method": "Plane-wave PAW DFT in our DFT code, at the one k-point (¼, ¼, ¼) and at the film's own fixed lattice. r²SCAN found the structures, with the middle of a smooth cutoff at 330 eV in the searches and then at 540 eV. HSE06, DD-PBE0 and HISS are single points at those structures, at 510 eV. DD-PBE0 has 1/ε∞ = 0.263 of exact exchange, by the film's calculated ε∞, and HISS is a double range-separated hybrid. An even number of electrons was relaxed without spin, and then tested for a lower magnetic state in r²SCAN, but in the hybrids only at saddles with a narrow gap. \"HSE06, relaxed\" is no single point, but has each structure converged again in HSE06. At each charge DFT relaxed starting structures about the site, and for a full shell that stayed there a learned potential proposed more. The lowest form at the site was taken, which needn't be the lowest in the cell. Where hops were searched, it then settled, step by step, into any lower minimum that it reaches with its electrons kept, either over less than 0.2 eV or, if that minimum is no hop away, by a way no higher than its lowest hop. Values are for the settled form unless they say otherwise. H was searched throughout one sphere, of radius 3.5 Å about an O, so its forms lie at different places. At +1 it's a hydroxyl. At −1 it was searched as H⁻ on metal, and separately as a hydroxyl beside two electrons that metals trap within 4.2 Å of the H, and a level takes the lower of those in each method unless it says otherwise. That second search mostly began by drawing two metals together as the O between them made way, or by making room for a lone pair on any Sn, Sb or Ge. It had no learned potential, hops or settling, so how fast its form arises is unknown, and charge 0 wasn't started from it. A hop moves an O or H by over 1.5 Å to another site, or changes what an H is bonded to. It keeps any trapped electrons at every minimum and saddle on its way, and in r²SCAN has a barrier back of at least 0.15 eV. Its barrier is r²SCAN's highest saddle over the start, with no zero-point energy or correction for images. Where it has several, those within 0.1 eV of that one were tested too, and some lower ones, as where its prefactor is large. Its rate adds the waiting time over any of them that lengthens the wait by a quarter or more in some method. An untested one may still be the slowest. A rate is along that one way, and counts no time in any minimum but the start. A hop's end may fall further. A single hop may be undone, so these aren't the activation energies of diffusion. Climbing-image nudged elastic bands (NEBs) ran towards the likeliest neighbouring minima. A saddle was sought at each hump, and any that converged was relaxed down both sides, until saddles, or NEBs with no hump, joined the two ends, or a few rounds had run. The lowest hops found are given, with each sort of end in turn. Rates are from harmonic transition-state theory with quantum modes and no thermal expansion, times Skodje and Truhlar's tunnelling factor for a parabolic barrier. A prefactor is one saddle's rate divided by exp(−barrier/kT), so it includes the zero-point energy, which the barrier leaves out. Every method's rate has r²SCAN's prefactor, in which any other mode within 15 cm⁻¹ of zero counts as 15. The modes are the whole cell's, at the lower cutoff. Structures and charges are r²SCAN's. A metal counts as bonded to O and to H within 2.6 and 2.35 Å for Sn and 2.5 and 2.25 Å for Zn. A bond to O is broken or made if it passes that by 0.15 Å on both sides. Coordinates are in Å from the O, the vacant site, the H or the middle of two H.", "film's_making": "The film is modelled by 6 cubic and periodic cells of 155 atoms, with no surface and no hydrogen of their own. They're fully oxidised (Sn at +4, Zn at +2), so no cation dopes them, and they have no carriers. A learned potential cooled each from a melt, at 30 K/ps from 1,900 to 700 K, at no pressure. Its cations began mixed at random, and cells so small can't show whether they would separate. r²SCAN relaxed the cells to zero pressure, though a cube keeps a shear stress, mostly of 1 to 2 GPa, and aged them: it put a vacancy (neutral, and +2) or a proton at each O, or a hydride beside each metal atom, relaxed, undid that and relaxed again, and kept forms that were over 0.04 eV lower with no O–O or metal–metal bond. A wider search can still find lower ones. A sputtered or ALD film isn't made so, and its structure may differ.", "known_errors": "A random sample of defects was repeated, across some tens of amorphous oxides of In or Sn with various other cations. At the same structures, 55 r²SCAN barriers differed in VASP by 0.04 eV (root mean square; 5% of their mean). Against the RPA at the same structures, 227 barriers differed by 14% of their mean in r²SCAN, 8% in HSE06, 7% in DD-PBE0 and 18% in HISS (root mean squares). On average r²SCAN's were 7% lower, and HISS's 7% higher. The following tests are of the same methods in amorphous In–Ga–Zn oxides, and not in this film. At 34 sites r²SCAN's search was repeated with twice the effort and another seed. Of their 50 lowest barriers, 37 stayed within 0.05 eV. The rest moved by a median of 24%, and three several-fold, mostly as the defect began in another form. At the full cutoff and with opposite finite differences, 12 hops' r²SCAN prefactors moved by 0.08 of a decade (root mean square; 20%), but the harmonic approximation itself wasn't tested. Converged again in cells eight times as large, in r²SCAN at the lower cutoff, 61 barriers moved by 0.10 eV (root mean square; 12% of their mean), and most where the defect rearranges the film widely. Nine more had saddles whose filled level lay over r²SCAN's conduction edge or within 0.3 eV of it, and at least four of those ionised. Even with their electrons kept at the defect, the nine fell by 25% on average (17% in HSE06 at those structures), and two by over 75%. ", "lab_check": "Nothing that this method gives for defects in this film has been checked against measurements. Against six measured amorphous oxides with Sn or Mg, HSE06's gaps were on average 31% too narrow, and HISS's and DD-PBE0's 12 and 15% off (root mean squares). What follows is of the same method in oxides of In, Ga and Zn alone. We found no measurement of single hops in a film, or of H⁻'s, so only H⁺'s long-range diffusion was tested. For H⁺ in crystalline In₂O₃, HSE06's diffusivity at 450 °C was 6 times the measured one, within our bar of 30 times, but its activation energy was 44% (0.21 eV) too high, which misses our bar of 25%. In amorphous InGaZnO₄, HSE06's diffusivity (a geometric mean of eight cells) was off from four measured ones by a factor of 12 (from the logarithms' root mean square), within the bar of 30, being about 12 times too low at 100 °C and 19 times too high at 400. Its activation energy was 54% (0.44 eV) over the slope through those four, which misses the bar of 25%, and the other methods' were 46 to 68% over. The search was widened after the first comparison, in which HSE06 had a factor of 14 and 61%. The four are from one study, by way of a later paper's figure, of films rich in H whose ratio we took to be 1:1:1, and don't lie on one line: deuterium's slope up to 200 °C is 0.89 eV, and H's from 300 °C is 1.29. In crystalline ZnO, where we set no bar as measured slopes disagree, HSE06's diffusivity at 300 °C was about 85 times two measured ones, which traps may lower. Models of films' anneals and transistors' drift that were built on like calculations have missed their tests against measurements.", "cell": {"atoms": "Sn31 Zn31 O93", "side_Å": 12.39, "film's_density_g/cm³": 6.2}, "site": "cell 2, site 120, an O that was chosen at random, apart from its cell's others", "charges": [{"charge": "+1", "start": {"hydrogen_is": "a hydroxyl", "hydrogen": [{"nearest_O_Å": 0.974, "next_O_Å": 2.31, "between_those_O_Å": 2.65, "nearest_O's_metals": "Zn at 1.99 Å (4 O), Zn at 2.07 Å (5 O), Sn at 2.24 Å (6 O)", "Bader_charge_e": 0.61}]}, "search": "17 relaxations at neighbouring places, 33 NEBs and 35 saddles", "hops": [{"hop": "the proton moves to another O", "saddles_on_the_way": 2, "H_moves_Å": [3.12], "film's_change": {"furthest_move": "Zn by 1.65 Å", "move_over_0.5_Å": "1 Zn", "bonds_broken": "2 Zn–O", "bonds_made": "1 Zn–O"}, "saddle": {"its_unstable_mode_moves_most": "H", "hydrogen": [{"nearest_O_Å": 1.125, "next_O_Å": 1.33, "between_those_O_Å": 2.41, "nearest_O's_metals": "Zn at 1.88 Å (4 O), Zn at 2.02 Å (5 O), Sn at 2.09 Å (6 O)", "Bader_charge_e": 0.64}], "atoms_within_3.5_Å_of_the_moving_H_xyz": "H 0.00 0.00 0.00; O 0.90 -0.67 0.09; O -0.68 1.14 0.11; Zn 1.89 0.92 -0.06; O -0.29 -0.82 -2.20; O -0.52 -0.74 2.36; Sn -0.91 1.18 2.10; Sn 0.80 -2.22 -1.32; Zn 1.08 -1.81 1.75; O 1.23 1.34 2.30; Zn -1.72 2.22 -1.07; O 2.34 1.74 -1.76", "imaginary_wavenumber_cm⁻¹": 370}, "end": {"hydrogen_is": "a hydroxyl", "hydrogen": [{"nearest_O_Å": 0.98, "next_O_Å": 1.98, "between_those_O_Å": 2.74, "nearest_O's_metals": "Zn at 1.93 Å (4 O), Sn at 2.07 Å (6 O)", "Bader_charge_e": 0.64}]}, "end_over_the_start_eV": {"r²SCAN": 0.38, "HSE06": 0.36, "DD-PBE0": 0.36, "HISS": 0.4, "HSE06, relaxed": 0.35}, "barrier_eV": {"r²SCAN": 0.77, "HSE06": 0.73, "DD-PBE0": 0.75, "HISS": 0.85, "HSE06, relaxed": 0.73}, "barrier's_range_across_methods": {"eV": 0.12, "percent_of_their_mean": 16}, "zero-point_change_eV": -0.11, "other_saddles_that_slow_it": [{"over_r²SCAN's_highest_eV": {"r²SCAN": -0.07, "HSE06": -0.02, "DD-PBE0": -0.03, "HISS": -0.11}, "imaginary_wavenumber_cm⁻¹": 357, "zero-point_change_eV": -0.04, "prefactor_THz": {"100 °C": 30.0, "250 °C": 25.0, "400 °C": 24.0}}], "rates": {"100 °C": {"prefactor_THz": 360.0, "log10_of_the_rate_per_second": {"r²SCAN": 3.8, "HSE06": 3.8, "DD-PBE0": 3.7, "HISS": 2.9, "HSE06, relaxed": 3.8}, "range_in_decades": 0.9, "H's_rate_over_D's": 2.1}, "250 °C": {"prefactor_THz": 140.0, "log10_of_the_rate_per_second": {"r²SCAN": 6.4, "HSE06": 6.4, "DD-PBE0": 6.4, "HISS": 5.8, "HSE06, relaxed": 6.5}, "range_in_decades": 0.7, "H's_rate_over_D's": 1.8}, "400 °C": {"prefactor_THz": 83.0, "log10_of_the_rate_per_second": {"r²SCAN": 7.8, "HSE06": 7.9, "DD-PBE0": 7.8, "HISS": 7.4, "HSE06, relaxed": 7.9}, "range_in_decades": 0.5, "H's_rate_over_D's": 1.6}}, "notes": ["Its rates, and H's over D's (in r²SCAN), count the other saddle given too, while the barrier and the prefactor beside them are those of r²SCAN's highest alone. A height over it is from single points at both saddles, as the search left them, with spin tested only at a narrow gap. Relaxed HSE06 takes HSE06's."]}, {"hop": "the proton moves to another O", "saddles_on_the_way": 1, "H_moves_Å": [1.65], "film's_change": {"furthest_move": "Zn by 0.55 Å", "move_over_0.5_Å": "1 Zn", "bonds_broken": "1 Zn–O"}, "saddle": {"its_unstable_mode_moves_most": "H", "hydrogen": [{"nearest_O_Å": 1.132, "next_O_Å": 1.35, "between_those_O_Å": 2.34, "nearest_O's_metals": "Zn at 2.15 Å (5 O), Sn at 2.16 Å (6 O), Sn at 2.18 Å (6 O)", "Bader_charge_e": 0.62}], "atoms_within_3.5_Å_of_the_moving_H_xyz": "H 0.00 0.00 0.00; O 0.22 -0.50 -0.99; O -1.05 0.37 0.77; Sn -1.81 -1.14 -0.50; O 2.13 -0.35 1.02; Zn 1.06 -1.94 1.18; O -0.81 -2.13 1.08; Zn 0.28 1.19 -2.31; Zn -1.79 1.93 -0.08; Zn -1.39 -0.61 2.44; Zn 2.93 0.85 -0.29; O -0.39 2.87 -1.07; O -2.81 0.41 -1.33; Sn 1.04 -2.00 -2.32; O 2.11 1.84 -1.72; O -1.25 -2.35 -2.14", "imaginary_wavenumber_cm⁻¹": 906}, "end": {"hydrogen_is": "a hydroxyl", "hydrogen": [{"nearest_O_Å": 0.991, "next_O_Å": 1.69, "between_those_O_Å": 2.64, "nearest_O's_metals": "Sn at 2.11 Å (6 O), Sn at 2.20 Å (6 O), Zn at 2.25 Å (5 O)", "Bader_charge_e": 0.63}]}, "end_over_the_start_eV": {"r²SCAN": 0.63, "HSE06": 0.65, "DD-PBE0": 0.66, "HISS": 0.68, "HSE06, relaxed": 0.65}, "barrier_eV": {"r²SCAN": 0.96, "HSE06": 1.01, "DD-PBE0": 1.03, "HISS": 1.14, "HSE06, relaxed": 1.01}, "barrier's_range_across_methods": {"eV": 0.18, "percent_of_their_mean": 18}, "zero-point_change_eV": -0.13, "rates": {"100 °C": {"prefactor_THz": 660.0, "log10_of_the_rate_per_second": {"r²SCAN": 1.8, "HSE06": 1.1, "DD-PBE0": 0.9, "HISS": -0.6, "HSE06, relaxed": 1.2}, "range_in_decades": 2.5, "H's_rate_over_D's": 4.3}, "250 °C": {"prefactor_THz": 190.0, "log10_of_the_rate_per_second": {"r²SCAN": 5.0, "HSE06": 4.5, "DD-PBE0": 4.4, "HISS": 3.3, "HSE06, relaxed": 4.5}, "range_in_decades": 1.8, "H's_rate_over_D's": 2.8}, "400 °C": {"prefactor_THz": 100.0, "log10_of_the_rate_per_second": {"r²SCAN": 6.8, "HSE06": 6.4, "DD-PBE0": 6.3, "HISS": 5.4, "HSE06, relaxed": 6.4}, "range_in_decades": 1.4, "H's_rate_over_D's": 2.3}}}, {"hop": "the proton moves to another O", "saddles_on_the_way": 1, "H_moves_Å": [2.04], "film's_change": {"furthest_move": "O by 0.32 Å"}, "saddle": {"its_unstable_mode_moves_most": "H", "hydrogen": [{"nearest_O_Å": 1.205, "next_O_Å": 1.29, "between_those_O_Å": 2.49, "nearest_O's_metals": "Zn at 2.07 Å (5 O), Sn at 2.10 Å (5 O), Sn at 2.25 Å (6 O)", "Bader_charge_e": 0.61}], "atoms_within_3.5_Å_of_the_moving_H_xyz": "H 0.00 0.00 0.00; O -0.13 0.76 0.93; O -0.02 -0.91 -0.92; Zn -0.28 -2.17 0.61; Zn -0.70 0.48 -2.15; O -1.96 -1.12 1.02; Zn 0.66 -0.34 2.49; Sn -2.38 0.79 0.83; O -2.24 1.01 -1.16; O 2.07 1.69 -0.63; Sn 0.71 2.63 0.51; O 2.84 -0.34 1.51; O 0.79 1.41 -3.03; O 0.56 -2.49 2.31; Sn -0.45 -2.52 -2.32", "imaginary_wavenumber_cm⁻¹": 1041}, "end": {"hydrogen_is": "a hydroxyl", "hydrogen": [{"nearest_O_Å": 0.994, "next_O_Å": 1.88, "between_those_O_Å": 2.82, "nearest_O's_metals": "Zn at 2.12 Å (5 O), Sn at 2.14 Å (5 O), Sn at 2.32 Å (6 O)", "Bader_charge_e": 0.62}]}, "end_over_the_start_eV": {"r²SCAN": 0.81, "HSE06": 0.84, "DD-PBE0": 0.85, "HISS": 0.9, "HSE06, relaxed": 0.84}, "barrier_eV": {"r²SCAN": 1.0, "HSE06": 1.07, "DD-PBE0": 1.09, "HISS": 1.2, "HSE06, relaxed": 1.07}, "barrier's_range_across_methods": {"eV": 0.19, "percent_of_their_mean": 18}, "zero-point_change_eV": -0.15, "rates": {"100 °C": {"prefactor_THz": 570.0, "log10_of_the_rate_per_second": {"r²SCAN": 1.2, "HSE06": 0.3, "DD-PBE0": 0.1, "HISS": -1.4, "HSE06, relaxed": 0.3}, "range_in_decades": 2.6, "H's_rate_over_D's": 3.8}, "250 °C": {"prefactor_THz": 150.0, "log10_of_the_rate_per_second": {"r²SCAN": 4.5, "HSE06": 3.9, "DD-PBE0": 3.7, "HISS": 2.7, "HSE06, relaxed": 3.9}, "range_in_decades": 1.9, "H's_rate_over_D's": 2.8}, "400 °C": {"prefactor_THz": 78.0, "log10_of_the_rate_per_second": {"r²SCAN": 6.4, "HSE06": 5.9, "DD-PBE0": 5.8, "HISS": 4.9, "HSE06, relaxed": 5.9}, "range_in_decades": 1.5, "H's_rate_over_D's": 2.3}}}]}, {"charge": "−1", "start": {"hydrogen_is": "H on metal", "hydrogen": [{"nearest_O_Å": 2.641, "its_metals": "Sn at 1.77 Å (5 O)", "Bader_charge_e": -0.39}]}, "search": "22 relaxations at neighbouring places, 11 NEBs and 20 saddles", "ionising": "It can give electrons to the conduction band, as it becomes a hydroxyl. In r²SCAN the lowest such way found has its top 0.87 eV over the start. That is only an upper bound, and has no rate, since the band lies well over its true edge at this k-point. That way is lower than any hop that was found at this charge, so in r²SCAN it would probably ionise first.", "hops": [{"hop": "from H on metal to a hydroxyl", "saddles_on_the_way": 1, "H_moves_Å": [2.56], "film's_change": {"furthest_move": "Zn by 0.82 Å", "move_over_0.5_Å": "1 Zn", "bonds_broken": "1 Zn–O"}, "saddle": {"its_unstable_mode_moves_most": "H", "hydrogen": [{"nearest_O_Å": 1.537, "its_metals": "Sn at 1.74 Å (5 O)", "Bader_charge_e": -0.06}], "atoms_within_3.5_Å_of_the_moving_H_xyz": "H 0.00 0.00 0.00; O 1.51 -0.27 0.05; Sn -1.13 -0.55 -1.20; Zn 1.56 1.09 1.64; Sn 1.67 -1.93 1.22; O 0.23 -1.20 -2.59; O -0.15 1.65 2.38; O -2.12 1.31 -1.76; O -0.94 -2.78 -0.85; Zn -1.33 2.68 1.30; O 1.89 -0.50 2.61; O -0.13 3.26 -0.29; Zn 3.18 0.35 -0.73; O -3.06 -0.79 -0.96", "imaginary_wavenumber_cm⁻¹": 853}, "end": {"hydrogen_is": "a hydroxyl", "hydrogen": [{"nearest_O_Å": 0.966, "next_O_Å": 2.55, "between_those_O_Å": 2.93, "nearest_O's_metals": "Zn at 1.96 Å (5 O), Sn at 2.12 Å (6 O)", "Bader_charge_e": 0.55}], "trapped_electrons": {"of_the_highest_filled_level": "Sn with 4 O has 32% (and gains 1.05 e)"}}, "end_over_the_start_eV": {"r²SCAN": -0.11, "HSE06": -0.26, "DD-PBE0": -0.26, "HISS": -0.25, "HSE06, relaxed": -0.26}, "barrier_eV": {"r²SCAN": 0.98, "HSE06": 0.91, "DD-PBE0": 0.92, "HISS": 0.95, "HSE06, relaxed": 0.9}, "barrier's_range_across_methods": {"eV": 0.08, "percent_of_their_mean": 9}, "zero-point_change_eV": -0.01, "rates": {"100 °C": {"prefactor_THz": 66.0, "log10_of_the_rate_per_second": {"r²SCAN": 0.6, "HSE06": 1.5, "DD-PBE0": 1.4, "HISS": 1.0, "HSE06, relaxed": 1.7}, "range_in_decades": 1.1, "H's_rate_over_D's": 2.0}, "250 °C": {"prefactor_THz": 54.0, "log10_of_the_rate_per_second": {"r²SCAN": 4.3, "HSE06": 5.0, "DD-PBE0": 4.9, "HISS": 4.6, "HSE06, relaxed": 5.1}, "range_in_decades": 0.8, "H's_rate_over_D's": 1.6}, "400 °C": {"prefactor_THz": 50.0, "log10_of_the_rate_per_second": {"r²SCAN": 6.4, "HSE06": 6.9, "DD-PBE0": 6.8, "HISS": 6.6, "HSE06, relaxed": 7.0}, "range_in_decades": 0.6, "H's_rate_over_D's": 1.5}}}, {"hop": "H moves among the metals", "saddles_on_the_way": 1, "H_moves_Å": [2.46], "film's_change": {"furthest_move": "O by 1.09 Å", "move_over_0.5_Å": "2 O", "bonds_broken": "1 Sn–O and 1 Zn–O", "bonds_made": "1 Sn–O and 2 Zn–O"}, "saddle": {"its_unstable_mode_moves_most": "H", "hydrogen": [{"nearest_O_Å": 2.296, "its_metals": "Sn at 1.97 Å (6 O), Sn at 2.28 Å (5 O)", "Bader_charge_e": -0.44}], "atoms_within_3.5_Å_of_the_moving_H_xyz": "H 0.00 0.00 0.00; Sn 0.13 -1.95 -0.24; Sn 0.64 1.13 -1.87; O 0.73 -1.03 -1.92; O -0.86 0.37 2.26; O 1.83 -1.46 0.85; O -1.31 0.93 -1.97; O -2.13 -1.40 0.09; O 2.26 1.51 -0.75; Sn -2.88 -0.12 -1.33; Sn -1.77 -1.53 2.15; O -2.90 1.31 0.25; Sn 3.18 -0.02 0.31; Sn -1.75 2.13 1.69; O -0.42 -2.89 1.43", "imaginary_wavenumber_cm⁻¹": 297}, "end": {"hydrogen_is": "H on metal", "hydrogen": [{"nearest_O_Å": 2.24, "its_metals": "Sn at 1.72 Å (5 O)", "Bader_charge_e": -0.36}]}, "end_over_the_start_eV": {"r²SCAN": 1.29, "HSE06": 1.21, "DD-PBE0": 1.21, "HISS": 1.22, "HSE06, relaxed": 1.2}, "barrier_eV": {"r²SCAN": 1.67, "HSE06": 1.67, "DD-PBE0": 1.68, "HISS": 1.82, "HSE06, relaxed": 1.66}, "barrier's_range_across_methods": {"eV": 0.16, "percent_of_their_mean": 9}, "zero-point_change_eV": -0.04, "rates": {"100 °C": {"prefactor_THz": 40.0, "log10_of_the_rate_per_second": {"r²SCAN": -9.0, "HSE06": -9.0, "DD-PBE0": -9.1, "HISS": -11.0, "HSE06, relaxed": -8.9}, "range_in_decades": 2.1, "H's_rate_over_D's": 1.3}, "250 °C": {"prefactor_THz": 32.0, "log10_of_the_rate_per_second": {"r²SCAN": -2.6, "HSE06": -2.6, "DD-PBE0": -2.7, "HISS": -4.0, "HSE06, relaxed": -2.5}, "range_in_decades": 1.5, "H's_rate_over_D's": 1.2}, "400 °C": {"prefactor_THz": 29.0, "log10_of_the_rate_per_second": {"r²SCAN": 0.9, "HSE06": 1.0, "DD-PBE0": 0.9, "HISS": -0.2, "HSE06, relaxed": 1.0}, "range_in_decades": 1.2, "H's_rate_over_D's": 1.2}}}]}], "note_on_the_runs": "A run of rough relaxations has up to four, with the time of all and the steps of the longest.", "run_times": ["rough r²SCAN relaxations of a search, in our DFT code, 11 runs (156 atoms): 175 to 701 s each on 4 vCPUs (AMD EPYC, Intel Xeon).", "rough r²SCAN bands, with their saddles and descents, in our DFT code, 44 runs (156 atoms): 231 to 10,592 s each on 4 vCPUs (AMD EPYC, Intel Xeon).", "r²SCAN saddle search and single point, in our DFT code, 6 runs (156 atoms): 231 to 280 s each on 8 vCPUs (AMD EPYC, Intel Xeon).", "single points in HSE06, DD-PBE0, HISS, with the search for lower states, in our DFT code, 10 runs (156 atoms): 555 to 1,742 s each on 16 vCPUs (AMD EPYC, Intel Xeon).", "HSE06 saddle search and single point, in our DFT code, 5 runs (156 atoms): 496 to 1,780 s each on 16 vCPUs (AMD EPYC, Intel Xeon).", "r²SCAN relaxation and single point, in our DFT code, 5 runs (156 atoms): 190 to 251 s each on 8 vCPUs (AMD EPYC, Intel Xeon).", "HSE06 relaxation and single point, in our DFT code, 5 runs (156 atoms): 338 to 817 s each on 16 vCPUs (AMD EPYC, Intel Xeon).", "the whole cell's rough r²SCAN force constants, by finite differences, in our DFT code, 6 runs (156 atoms): 154 to 182 s each on one H100.", "the whole cell's rough r²SCAN force constants, by finite differences, in our DFT code, 2 runs (156 atoms): 2,408 to 4,796 s each on 16 vCPUs (AMD EPYC, Intel Xeon).", "single points in r²SCAN, HSE06, DD-PBE0, HISS, with the search for lower states, in our DFT code, 2 runs (156 atoms): 43 to 56 s each on one H100."]}